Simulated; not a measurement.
{"formula": "C6H14CuO8", "space_group": "P2_1/c", "property": "refractive index and optical absorption", "method": {"name": "r²SCAN+rVV10 by independent particles, moved to HSE06's gap, without excitons, local fields, phonons or spin–orbit coupling", "program": "dft", "known_error": "We have no test on magnets, and in our tests on 54 other crystals with direct gaps over 1.2 eV, it missed the refractive index measured below the gap by 3% on average."}, "notes": ["The onsets share the error of HSE06's gap. In our tests on nine magnetic oxides of copper, HSE06's gap was always wider than the measured one, by 1.4 eV on average.", "Coordinates of k are in the reciprocal axes of the conventional cell.", "The remaining notes are on the crystal's structure and ground state.", "r²SCAN binds monovalent Cu in oxides too weakly against divalent Cu and the metal, by about 0.1 eV for each Cu atom in our test against measurement. So it makes Cu₂O unstable against CuO and Cu, though the real one is stable.", "Without a U, the gap in r²SCAN+rVV10 of a compound with moments on an open d shell can be several times too narrow.", "r²SCAN+rVV10 can choose the wrong magnetic order, or give one to a crystal that really has none."], "caution": "Some of these results are doubtful; see the notes after them.", "values": {"refractive_index_at_long_wavelengths": 1.55, "electronic_permittivity": 2.42, "refractive_index_at_589_nm": 1.57, "refractive_index_at_589_nm_by_polarisation": {"along b": 1.53, "nearly perpendicular to the ab plane": 1.55, "at 6° from a": 1.62}, "birefringence_at_long_wavelengths": 0.089, "birefringence_at_589_nm": 0.093, "abbe_number": 70, "onset_of_direct_absorption_at_1_per_μm_eV": 5.65, "onset_above_band_gap_eV": 1.25, "onset_of_direct_absorption_at_10_per_μm_eV": 6.25, "direct_absorption_at_589_nm_per_μm": 0, "efficiency_of_an_ideal_solar_cell_0.5_μm_thick_by_direct_absorption_percent": 0.0}, "structure": {"cell": {"a": 6.817, "b": 9.534, "c": 9.388, "beta": 130.49}, "sites": [["Cu", "2a", 0, 0, 0], ["H", "4e", 0.0642, 0.1019, 0.4329], ["H", "4e", 0.1357, 0.2103, 0.728], ["H", "4e", 0.2549, 0.5549, 0.0331], ["H", "4e", 0.301, 0.0505, 0.7777], ["H", "4e", 0.2861, 0.7176, 0.699], ["H", "4e", 0.3006, 0.6945, 0.5351], ["H", "4e", 0.3342, 0.0779, 0.4449], ["C", "4e", 0.1764, 0.0252, 0.4249], ["C", "4e", 0.1943, 0.1118, 0.8066], ["C", "4e", 0.3743, 0.1446, 0.0141], ["O", "4e", 0.0211, 0.5366, 0.7439], ["O", "4e", 0.1943, 0.6814, 0.5712], ["O", "4e", 0.314, 0.1084, 0.111], ["O", "4e", 0.4198, 0.7078, 0.4182]], "relaxed_in": "r²SCAN+rVV10", "starting_structure": "a measured one from the Crystallography Open Database"}, "ground_state": {"method": "r²SCAN+rVV10", "program": "dft", "energy_above_hull_meV_per_atom": 179, "magnetic_order": "ferromagnetic", "kind_of_order_is_decided_in_this_method": false}, "notes_on_the_results": {"notes": ["Every transition is moved up by 2.99 eV, which makes the least direct gap 4.40 eV, as in HSE06. That is also its band gap.", "The transition across r²SCAN+rVV10's least direct gap, at the zone-boundary point k = (0.5, 0, 0), is forbidden or nearly so: its Kane energy 2|p|²/m is under 0.01 eV. No transition at that point up to 3.0 eV higher has a mean Kane energy of 1 eV.", "Direct absorption that is under 1 per μm, but can still matter in a thick piece, begins at the least direct gap of 4.40 eV.", "Some polarisation reaches 1 per μm at 5.63 eV, and at 5.73 eV all of them do, a spread of 0.10 eV. The first polarisation lies at 61° from a and the last at 23° from c, 88° apart.", "Up to 11 eV, the mean ε₂, smoothed by 0.1 eV, has peaks of 1.2 at 6.5 eV, 0.24 at 7.5 eV and 1.9 at 9.7 eV.", "The shift exceeds the gap that it corrects, so the strength of the absorption near the edge is uncertain. Where that absorption is strong, the index is uncertain too, even at long wavelengths. In a magnet one shift for all transitions is crude, and those within an ion's own shell, which colour many such crystals, are missing.", "The remaining notes are on the crystal's structure and ground state.", "Its volume ends 8% smaller than in the measured structure from which it began. The calculation leaves out thermal and zero-point expansion.", "The magnetic order is undecided, since the lowest states are too close to rank with confidence.", "The gap depends on the order: in r²SCAN+rVV10 and on the same k-points, another state, with opposed spins and no net moment, has a gap that is 0.12 eV wider."]}, "run_times": {"this_property": ["HSE06 single point with band energies (58 atoms, 20 k-points, bands at 6 k-points, spin-polarised): 2.0 min on 16 vCPUs (Intel Xeon).", "r²SCAN+rVV10 single point with independent-particle optics (58 atoms, 96 k-points, 48-point k-mesh for the optics, 230 bands, k·p interpolation between the k-points, spin-polarised): 2.0 min on 16 vCPUs (Intel Xeon).", "r²SCAN+rVV10 single point with independent-particle optics (58 atoms, 96 k-points, 1 k-point for the optics, 68 empty bands, spin-polarised): 3.4 min on 16 vCPUs (Intel Xeon).", "Together these used 2.0 vCPU-hours."]}}